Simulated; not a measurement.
{"formula": "AgPaSe3", "space_group": "C2/m", "property": "refractive index and optical absorption", "method": {"name": "r²SCAN+rVV10 by independent particles, moved to HSE06's gap, without excitons, local fields, phonons or spin–orbit coupling", "program": "dft", "known_error": "In our tests on 54 crystals with direct gaps over 1.2 eV, it missed the refractive index measured below the gap by 3% on average, while Abbe numbers were about a quarter too high, and absorption near the edge was often only half the measured."}, "notes": ["If p, d or f levels of Pa form a band edge, spin–orbit coupling mixes them, which can brighten a weak or forbidden transition, though not one that parity forbids, and can shrink the spread between polarisations. r²SCAN+rVV10 misplaces the f levels of Pa, so the transitions from or to them are unreliable.", "The onsets share the error of HSE06's gap. In our three tests on gaps that end in an empty f level, HSE06 without spin–orbit coupling lay 0 to 1.1 eV above the measured optical gap.", "The remaining notes are on the crystal's structure and ground state.", "Few compounds of Pa have been made, so a missing competing phase is likelier than usual.", "r²SCAN+rVV10 puts Cu's and Ag's filled d levels too high, so such a compound's gap is typically 0.6 to 1.1 eV too narrow, and can close.", "With spin–orbit coupling a gap in r²SCAN+rVV10 is usually too narrow, so it needn't be nearer the real one than the gap without."], "caution": "Some of these results are doubtful; see the notes after them.", "values": {"refractive_index_at_long_wavelengths": 2.99, "electronic_permittivity": 8.94, "refractive_index_at_589_nm": 3.72, "refractive_index_at_589_nm_by_polarisation": {"at 45° from c": 3.55, "along b": 3.78, "at 21° from a": 3.87}, "birefringence_at_long_wavelengths": 0.169, "birefringence_at_589_nm": 0.324, "abbe_number": null, "onset_of_direct_absorption_at_1_per_μm_eV": 1.79, "onset_above_band_gap_eV": 0.01, "onset_of_direct_absorption_at_10_per_μm_eV": 1.94, "direct_absorption_at_589_nm_per_μm": 17, "efficiency_of_an_ideal_solar_cell_0.5_μm_thick_by_direct_absorption_percent": 27.1}, "structure": {"cell": {"a": 7.198, "b": 12.333, "c": 6.592, "beta": 113.81}, "sites": [["Ag", "4g", 0, 0.1747, 0], ["Pa", "4h", 0, 0.3335, 0.5], ["Se", "4i", 0.2673, 0, 0.2381], ["Se", "8j", 0.2452, 0.3322, 0.2643]], "relaxed_in": "r²SCAN+rVV10", "starting_structure": "a calculated one from the Alexandria database"}, "ground_state": {"method": "r²SCAN+rVV10", "program": "dft", "energy_above_hull_meV_per_atom": 36, "magnetic_order": "none"}, "notes_on_the_results": {"notes": ["Every transition is moved up by 0.65 eV, which makes the least direct gap 1.78 eV, as in HSE06. That is also its band gap.", "The transition across r²SCAN+rVV10's least direct gap, at Γ, is weak: its Kane energy 2|p|²/m is 0.08 eV, as a mean over polarisations. The first transition at that point whose mean Kane energy is 1 eV or more lies 2.37 eV higher.", "Some polarisation reaches 1 per μm at 1.78 eV, and at 1.96 eV all of them do, a spread of 0.18 eV. The first polarisation lies along b and the last at 31° from c, 90° apart.", "Up to 9 eV, the mean ε₂, smoothed by 0.1 eV, has peaks of 8.4 at 3.0 eV, 8.4 at 5.2 eV and 7.9 at 7.6 eV.", "Light of 589 nm lies above the direct gap, so the index there is the real part of a complex one, which we haven't tested and which can change fast with the wavelength. The mean index doesn't rise from 656 nm to 486, where it is 3.90 and 3.42, so it has no Abbe number.", "Sunlight (AM1.5G) offers 20.2 mA/cm² above the band gap of 1.78 eV, of which a film 500 nm thick on a mirror, with no reflection at its front, absorbs 19.9. With only the radiative loss of a perfect absorber with that gap, a film's efficiency would be 27.1%.", "Spin–orbit coupling, which is left out, narrows the least direct gap by 0.14 eV, and may move the onsets by as much.", "The remaining notes are on the crystal's structure and ground state.", "The crystal lies 36 meV per atom above another structure of this formula, one from our own calculations in space group Cmcm."]}, "run_times": {"this_property": ["HSE06 single point with band energies (10 atoms, 4×4×4 k-mesh, bands at 2 k-points): 2.5 min on 16 vCPUs (Intel Xeon).", "r²SCAN+rVV10 single point with independent-particle optics (10 atoms, 80 k-points, 153 bands, k·p interpolation between the k-points): 2.5 min on 4 vCPUs (Intel Xeon).", "r²SCAN+rVV10 single point with independent-particle optics (10 atoms, 80 k-points, 1 k-point for the optics, 40 empty bands): 72 s on 4 vCPUs (Intel Xeon).", "Together these used 55 vCPU-minutes."]}}